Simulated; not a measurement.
{"compound": "Os(C10H22N2)O2", "formula": "C10H22N2O2Os", "g_per_mol": 392.5, "ligands_with_charges_guessed_from_their_bond_lengths": {"C10H22N2": "CC(C)(C)[N-]CC[N-]C(C)(C)C, bound by 2 N", "O": "[O-2], bound by 1 O"}, "crystal": "The start is a measured structure (at 150 K, Timothy J. Donohoe et al., 2006, doi:10.1021/jo060301c; COD 4021721). As it's used here, it's in Pbcn and is made of molecules, with 4 C10H22N2O2Os in a primitive cell.", "method": "Plane-wave PAW DFT in VASP 6.6.1, at 520 eV, without spin–orbit coupling. rev-vdW-DF2 relaxed the crystal, with its cell and in its starting symmetry unless a mode at Γ proved clearly unstable, and the free molecule. r²SCAN-D4, r²SCAN+rVV10 and, in all but the dearest crystals, PBE0-D4 are single points on those structures. The compound is taken to stay this crystal and to evaporate whole: melting, other crystal forms, the loss of a ligand and decomposition weren't calculated, so a value doesn't show that it can be sublimed. Each molecule is in a cube that keeps it over 9 Å from its images, with a dipole correction. The crystal's k-mesh is 3×2×1 for its energies, in a primitive cell of 6.1×12.5×16.4 Å, and repeats over at least 10.5 Å for its relaxation. PBE0's exact exchange is cut off at 7 Å in both phases. No larger or smaller molecule was tried in the vapour. Every method shares rev-vdW-DF2's harmonic vibrations. The crystal has no thermal expansion or disorder, which overstates the entropy of sublimation and the pressure. The gas is ideal, with one conformer and any mirror image. Above its melting point the real pressure is the liquid's, which is lower. The vibrations come from finite differences, of 0.007 Å in the gas and 0.007 Å in the crystal, in a cell of 296 atoms at one k-point, with Phonopy and no dipole–dipole correction. Imaginary modes count as real, and none as under 8 cm⁻¹. By our own approximation, each group that can turn has a weak further spring, so that its entropy tends to a free rotor's and doesn't grow without limit.", "known_errors": ["In a check against measurements, rev-vdW-DF2 met our marks for enthalpies and temperatures, but missed our mark for changes between like compounds. They're mostly halides, carbonyls, cyclopentadienyls and β-diketonates, with no amide or alkoxide. Some vibrations, single points and gases' shapes were redone after its first scores.", "On 69 measured crystals the enthalpy's mean error was 13% in rev-vdW-DF2, 13% in r²SCAN-D4, 19% in r²SCAN+rVV10 and 11% in PBE0-D4, with biases of +8%, +3%, +17% and +3%. Part of that is the measurements', as two of one compound differ by 13% on average, in the 39 that have several. In rev-vdW-DF2 the change between 92 like pairs was off by 14 kJ/mol (81% of its mean size), with the right sign in 40 of the 53 changes of 10 kJ/mol or more.", "On 29, the kelvins at which a measured pressure is reached were off by 8%, 12%, 8% and 12%, in that order of methods, and the pressures by a mean 1.0, 1.6, 1.0 and 1.7 powers of ten. For the 16 metal-organics, hypothetical packings included, log10 of the calculated pressure over the measured one averaged +1.2, +1.9, +0.1 and +2.4, and 9 M(acac)3's entropies of sublimation were 12 to 20% too high, which r²SCAN+rVV10's high enthalpies offset.", "Hypothetical packings were off by 24% in 25 enthalpies and 15% in 6 temperatures, in rev-vdW-DF2. The worst temperature, ZrBr4's, was off by -44%.", "A second DFT program, our DFT code, repeated 44 early crystals' static energies on the same structures. It differed by a mean 1.5% in r²SCAN+rVV10, but was always lower in rev-vdW-DF2: by 4 to 7% for compounds with carbon, and by up to 18% for halides.", "In small crystals, 680 eV (six tested) or finer grids (five) moved the static energies by 0.6% at most. Another 3 Å on the least vacuum and the mesh's least repeat (eleven) moved them by up to 0.3%, or 2% in SbI3. A larger cell for the vibrations moved six crystals' entropies by up to 1.6%, and their lowest optical modes by up to 7%, but in 39 whose first cell had forces of over 0.04 eV/Å it moved the entropy by up to 6%, and in 17 of those a low mode by 10 to 58%. ", "For a random 30 early molecules of over 35 atoms, a longer search of the gas's shapes, from another seed, gained at most 0.6 kJ/mol (0.3% of the static energy). "], "spin": {"net_unpaired_electrons": "0", "about": "No other spin of the crystal's own molecule was calculated."}, "sublimation": [{"change": "Os(C10H22N2)O2, crystal → Os(C10H22N2)O2, gas", "static_energy_kJ_per_mol": {"rev-vdW-DF2": 119.8, "r²SCAN-D4": 110.8, "r²SCAN+rVV10": 126.0, "PBE0-D4": 105.7, "range": "20.3 kJ/mol, 18% of their mean size"}, "enthalpy_at_298_K_kJ_per_mol": {"rev-vdW-DF2": 115.0, "r²SCAN-D4": 106.0, "r²SCAN+rVV10": 121.1, "PBE0-D4": 100.9, "range": "20.2 kJ/mol, 18% of their mean size"}, "entropy_at_298_K_and_1_bar_J_per_mol_K": 219, "zero_point_change_kJ_per_mol": -2.7}], "vapour_pressure_over_the_crystal": {"°C": [25, 100, 150, 200], "log10_Pa": {"r²SCAN-D4": [-2.1, 1.6, 3.3, 4.6], "r²SCAN+rVV10": [-4.8, -0.6, 1.4, 3.0], "PBE0-D4": [-1.3, 2.3, 3.9, 5.2]}, "K_at_which_it_is_133_Pa_(1_Torr)": {"rev-vdW-DF2": 421, "r²SCAN-D4": 388, "r²SCAN+rVV10": 445, "PBE0-D4": 369, "range": "76 K, 19% of their mean size"}}, "parts_of_the_first_static_energy_kJ_per_mol": {"parting_the_rigid_molecules_in_rev-vdW-DF2": 123.8, "their_relaxing_in_the_gas_in_rev-vdW-DF2": -4.0, "the_D4_term_of_r²SCAN-D4": 63.4, "the_D4_term_of_PBE0-D4": 104.6}, "in_rev-vdW-DF2": {"mean_bonds_Å": {"measured": {"Os–O": 1.727, "Os–N": 1.882}, "relaxed_crystal": {"Os–O": 1.754, "Os–N": 1.899}, "gas": {"Os–O": 1.743, "Os–N": 1.905}}, "crystal": {"density_g_per_cm3": 2.082, "short_contacts_between_molecules_Å": {"H···H": 2.04, "O···H": 2.52, "N···H": 2.8, "Os···C": 4.22}, "lowest_optical_modes_at_Γ_cm-1": "15 22 24 24 27 37 38 42 43 48 52 53", "space_group": "Pbcn", "hall_symbol": "-P 2n 2ab", "cell_Å_and_degrees": [6.107, 12.469, 16.446, 90.0, 90.0, 90.0], "fractional_sites": "Os 0.0000 0.0042 0.2500; O 0.8064 0.0746 0.1920; N 0.8753 0.8893 0.3099; C 0.6861 0.0217 0.3968; C 0.5156 0.8436 0.3701; C 0.8553 0.8569 0.4578; C 0.9529 0.7798 0.2925; C 0.7341 0.9025 0.3834; H 0.5847 0.0306 0.4517; H 0.8377 0.0679 0.4060; H 0.5923 0.0553 0.3457; H 0.5359 0.7565 0.3622; H 0.4093 0.8560 0.4235; H 0.4302 0.8762 0.3166; H 0.7625 0.8737 0.5139; H 0.0180 0.8945 0.4637; H 0.8772 0.7694 0.4535; H 0.0795 0.7560 0.3370; H 0.8173 0.7220 0.2968"}, "gas": {"Os(C10H22N2)O2": {"search": "The learned potential OrbMol-v2 relaxed 16 shaken starts, with any groups turned, and no other isomer tried. DFT relaxed the shape that it has in the crystal's start, and the potential's lowest. They ended within 0.3 kJ/mol.", "ligand_atoms_at_bonding_distance": "Os has 2 N and 2 O", "dipole_D": 4.81, "symmetry_within_0.3_Å": {"symmetry_number": 2, "is_chiral": true}, "lowest_modes_cm-1": "28 32 52 106 132 165 170 190 213 213 230 254", "structure_Å": "Os 0.477 -0.087 0.353; O 1.807 1.038 0.281; O 0.505 -1.457 1.429; N -1.216 0.785 0.409; N -0.120 -0.543 -1.397; C -0.711 1.590 2.697; C -1.957 3.032 1.084; C -3.046 0.966 2.063; C -0.201 -2.641 -2.680; C 0.901 -0.577 -3.650; C 1.972 -1.819 -1.764; C -2.158 0.489 -0.681; C -1.322 0.142 -1.894; C -1.732 1.584 1.555; C 0.633 -1.385 -2.368; H -1.108 2.196 3.525; H -0.524 0.574 3.074; H 0.246 2.032 2.380; H -2.706 3.095 0.280; H -2.319 3.649 1.921; H -1.013 3.463 0.717; H -3.398 1.518 2.947; H -2.890 -0.085 2.352; H -3.844 1.007 1.307; H 0.346 -3.291 -3.381; H -0.392 -3.208 -1.757; H -1.167 -2.393 -3.145; H 1.455 0.345 -3.414; H 1.509 -1.176 -4.344; H -0.028 -0.305 -4.172; H 1.828 -2.408 -0.846; H 2.608 -0.952 -1.532; H 2.503 -2.449 -2.493; H -2.802 -0.367 -0.402; H -2.813 1.352 -0.885; H -1.036 1.063 -2.438; H -1.885 -0.500 -2.591"}}}, "run_times": ["r²SCAN single point on a molecule, to choose its spin, in VASP (37 atoms): 59 s on 16 vCPUs (Intel Xeon).", "rev-vdW-DF2 relaxation of a crystal and its cell in VASP (148 atoms): 732 s on 16 vCPUs (Intel Xeon).", "rev-vdW-DF2 force constants of a crystal by finite differences in VASP, 6 runs (296 atoms): 1,833 to 3,455 s each on 32 vCPUs (AMD EPYC, Intel Xeon).", "phonons and free energies from the force constants, in Phonopy (148 atoms): 6 s on 4 vCPUs (AMD EPYC).", "single points on a crystal, up to r²SCAN+rVV10, in VASP (148 atoms): 622 s on 16 vCPUs (Intel Xeon).", "single points on a crystal, up to PBE0, in VASP (148 atoms): 5,865 s on 16 vCPUs (AMD EPYC).", "rev-vdW-DF2 single point on a molecule in its crystal's shape, in VASP (37 atoms): 105 s on 16 vCPUs (AMD EPYC).", "a search of a molecule's shapes, with the learned potential OrbMol-v2 (37 atoms): 39 s on 8 vCPUs (Intel Xeon).", "rev-vdW-DF2 relaxation of a molecule in VASP, 2 runs (37 atoms): 1,233 to 1,974 s each on 16 vCPUs (AMD EPYC).", "rev-vdW-DF2 force constants of a molecule by finite differences in VASP, 3 runs (37 atoms): 1,201 to 1,718 s each on 16 vCPUs (Intel Xeon).", "single points on a molecule, up to r²SCAN+rVV10, in VASP (37 atoms): 246 s on 16 vCPUs (Intel Xeon).", "single points on a molecule, up to PBE0, in VASP (37 atoms): 318 s on 16 vCPUs (AMD EPYC)."]}